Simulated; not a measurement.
{"formula": "BaCuTe2O7", "space_group": "Ama2", "property": "surface energy and band edges", "of": {"face": "(1 2 0)", "termination": "half a plane of Cu2O, with Ba at 0.80 Å beneath it as cut"}, "method": {"name": "r²SCAN on a slab", "program": "dft"}, "notes": ["The cut leaves half of one plane on each side, and a face that ends in a whole plane can have very different values.", "The cut breaks 8.7 Ba–O (2.77 to 2.99 Å), 5.8 Cu–O (1.94 to 1.96 Å) and 1.5 Te–O (1.99 Å) bonds per nm², for the two new faces together.", "The slab is bare and stoichiometric. A learned potential (PET-OMat) chose its cut and starting positions, from which r²SCAN relaxed it, with its middle held.", "The values leave out spin–orbit coupling.", "The remaining notes are on the crystal's structure and ground state.", "r²SCAN can choose the wrong magnetic order, or give one to a crystal that really has none."], "caution": "Some of these results are doubtful; see the notes after them.", "structure": {"cell": {"a": 5.492, "b": 15.6, "c": 7.226}, "sites": [["Ba", "4b", 0.25, 0.2094, 0], ["Cu", "4b", 0.25, 0.1317, 0.4908], ["Te", "4b", 0.25, 0.4224, 0.7407], ["Te", "4b", 0.25, 0.4289, 0.2448], ["O", "4a", 0, 0, 0.1331], ["O", "4b", 0.25, 0.3665, 0.4991], ["O", "4b", 0.25, 0.4811, 0.9738], ["O", "8c", 0.0023, 0.3435, 0.8109], ["O", "8c", 0.0073, 0.1449, 0.6879]], "relaxed_in": "r²SCAN", "starting_structure": "a measured one from the Crystallography Open Database", "slab": {"atoms": 220, "thickness_A": 22.5, "surface_cell": {"a": 7.23, "b": 19.08, "gamma": 90.0}}}, "values": {"surface_energy_J_per_m2": null, "ionisation_energy_eV": null, "electron_affinity_eV": null}, "ground_state": {"method": "r²SCAN", "program": "dft", "energy_above_hull_meV_per_atom": 0, "magnetic_order": "antiferromagnetic"}, "notes_on_the_results": {"notes": ["The slab, or the cell that it's set against, may not have kept the crystal's state of spins and orbitals, since the slab has under a quarter of that cell's gap. So its figures are unreliable, and none is given as a value.", "The remaining notes are on the crystal's structure and ground state.", "Without a U, the gap in r²SCAN of a compound with moments on an open d shell can be several times too narrow."], "on_the_method": {"known_error": "None applies, since it gives no value."}}, "run_times": {"this_property": ["The learned potential PET-OMat, first guess at the structure, which DFT may not use (44 atoms): 9 s on 4 vCPUs (AMD EPYC).", "The learned potential PET-OMat, screening and relaxations of candidate slabs, 5 runs: from 8 s (at most 96 atoms) to 11 min (at most 200 atoms, 7 faces) on 16 vCPUs (AMD EPYC), summing to 23 min.", "r²SCAN relaxation in a fixed cell, 10 runs (spin-polarised, cell with vacuum): from 1.9 min (88 atoms, 6 k-points, 6 steps) to 50 min (132 atoms, 10 k-points, 11 steps) on 16 vCPUs (Intel Xeon), summing to 2.3 h.", "r²SCAN relaxation in a fixed cell, 2 runs (220 atoms, 10 k-points, spin-polarised, cell with vacuum, 8 steps): 26 to 35 min each on 32 vCPUs (Intel Xeon).", "r²SCAN single point, 16 runs (spin-polarised): from 26 s (44 atoms, 24 k-points) to 12 min (44 atoms, 360 k-points) on 16 vCPUs (Intel Xeon), summing to 55 min.", "r²SCAN single point, 6 runs (spin-polarised, cell with vacuum): from 8.9 min (132 atoms, 35 k-points) to 35 min (220 atoms, 24 k-points) on 32 vCPUs (Intel Xeon), summing to 2.0 h.", "r²SCAN single point with band energies, 4 runs (spin-polarised): from 28 s (44 atoms, 18 k-points, bands at 1 k-point) to 36 min (132 atoms, 12 k-points, bands at 17 k-points, cell with vacuum) on 16 vCPUs (Intel Xeon), summing to 58 min.", "r²SCAN single point with band energies, 2 runs (220 atoms, 24 k-points, bands at 11 k-points, spin-polarised, cell with vacuum): 27 to 30 min each on 32 vCPUs (Intel Xeon).", "HSE06 single point with band energies (44 atoms, 18 k-points, bands at 3 k-points, spin-polarised): 2.6 min on 32 vCPUs (AMD EPYC).", "HSE06 single point, 3 runs (88 atoms, 4 k-points, spin-polarised, cell with vacuum): 7.2 to 8.0 min each on 16 vCPUs (Intel Xeon), summing to 23 min.", "Together these used 207 vCPU-hours.", "These runs were for 6 cuts of its faces together."]}}